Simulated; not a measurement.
{"formula": "SrAu2F8", "space_group": "I-4", "property": "band gap", "method": {"name": "HSE06, without phonons or spin–orbit coupling, but for the values that name the coupling", "program": "dft", "known_error": "In our one test on a compound with trivalent Cu, Ag or Au, the mixed-valent AgO, HSE06's gap was a few tenths of an eV narrower than the measured one, though it often overstates other metals' gaps between d levels."}, "notes": ["If this gap lies between the filled and the empty d levels of Au, excitations within that shell can absorb light far below it.", "The change that spin–orbit coupling makes to the gap is from HSE06 made self-consistent with it.", "Coordinates of k are in the reciprocal axes of the conventional cell."], "caution": "The crystal's structure or ground state is in some doubt; see the notes after the results.", "structure": {"cell": {"a": 9.549, "c": 7.326}, "sites": [["Sr", "2a", 0, 0, 0], ["Sr", "2c", 0, 0.5, 0.25], ["Au", "8g", 0.1651, 0.225, 0.6226], ["F", "8g", 0.0142, 0.8347, 0.7173], ["F", "8g", 0.0509, 0.7604, 0.2828], ["F", "8g", 0.1005, 0.5904, 0.9618], ["F", "8g", 0.1532, 0.2247, 0.0252]], "relaxed_in": "r²SCAN", "starting_structure": "a calculated one from the Open Quantum Materials Database"}, "values": {"band_gap_eV": 4.72, "gap_type": "direct", "valence_top_at": "zone-boundary point k = (0.5, 0.5, 0)", "conduction_bottom_at": "zone-boundary point k = (0.5, 0.5, 0)", "least_direct_gap_eV": 4.72, "band_gap_with_spin_orbit_eV": 4.53, "least_direct_gap_with_spin_orbit_eV": 4.53}, "ground_state": {"method": "r²SCAN", "program": "dft", "energy_above_hull_meV_per_atom": 0, "band_gap_eV": 3.04, "band_gap_with_spin_orbit_eV": 2.83, "magnetic_order": "none"}, "notes_on_the_results": {"notes": ["In hindsight, the test on AgO probably shows no error of HSE06's.", "The remaining notes are on the crystal's structure and ground state.", "Learned potentials relaxed some other structures of this formula and put them higher, and DFT didn't calculate them, so one may still be lower."]}, "run_times": {"this_property": ["HSE06 single point with band energies, 2 runs (22 atoms, 3×3×3 k-mesh): 21 s (bands at 1 k-point) and 35 s (bands at 5 k-points) on 16 vCPUs (AMD EPYC).", "HSE06+SOC single point with band energies (22 atoms, 3×3×3 k-mesh, bands at 1 k-point): 2.2 min on 32 vCPUs (AMD EPYC).", "Together these used 86 vCPU-minutes."]}}